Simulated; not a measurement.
{"material": "amorphous Be₀.₅Zr₀.₅O₁.₀₉N₀.₂₇ on monolayer WS₂", "family": "amorphous insulators on monolayer channels", "design": {"channel": "WS2", "host": "Zr", "guest": "Be", "share": 0.5, "nitrogen": 0.2}, "what": "one periodic stack of amorphous Be₀.₅Zr₀.₅O₁.₀₉N₀.₂₇ and monolayer WS₂, with two interfaces", "formula": "Be28W12Zr28H8N16O64S24", "method": "A stack is periodic, with one perfect trigonal prismatic sheet of 12 formula units between the two faces of a film of the insulator. The film was melted and quenched alone by the learned potential PET-MAD, with every mass set to 25 u, and four hydrogens on each face, which extra anions balance (two H₂O in an oxide). Restraints kept it within 21 Å, the anions apart, and each hydrogen on an anion near its face. That potential, with D3's dispersion, laid the sheet on the film and set the stack's height. Then r²SCAN+rVV10 relaxed its atoms for up to about eight steps at Γ, and r²SCAN at one other k-point lined up the sheet and the film's middle by the potentials at their atoms. The insulator's edges are medians over 6 cells of the glass alone, which PET-MAD quenched and r²SCAN relaxed. They are from PBE0 with 1/ε∞ of exact exchange, in one snapshot of PET-MAD's zero-point and 300 K vibrations. The sheet is cut from the 2H crystal, as r²SCAN+rVV10 relaxes that. Its edges are the free sheet's in HSE06, each moved as spin–orbit coupling moves r²SCAN's. The code is our DFT code, but for the crystal, the spin–orbit shifts and the glass's ε∞, which are VASP's.", "check_against_measurements": {"summary": "This method failed its check, against 20 barriers for holes by photoemission on MoS₂ and WS₂ of one or more layers. A change of insulator was 1.31 eV off (root mean square), where 0.5 was allowed and predicting no change gives 1.28. The values were 1.0 eV off, and the worst, one each of TiO₂ and ZnO, 2.5 eV. Three changes of channel on silica were 0.95 eV off, against 0.57. Six conduction edges by internal photoemission were from 0.4 eV too low to 1.4 eV too high. These figures are from before hydrogen was tethered to the anions in the melt. The channel's gap, which the barrier for electrons subtracts, is unchecked, as are the density, the permittivity and the bonds.", "properties": {}}, "caveats": ["The barriers rest on the dipoles of the film's faces, which the potential and the assumed amount of hydrogen set, and the standard errors leave that out. The potential feels no long-range field, and nothing keeps a film unpolarised. So a stack's barriers are for the film's middle, between faces whose own can differ by 2 eV. An insulator that is grown on a sheet may meet it quite differently, and its screening of the sheet's gap isn't included.", "A stack has a gap if r²SCAN gives it over 0.3 eV at its one k-point. The others are averaged in, and the mean is unsound if they are the majority.", "By our own rule, a cell is partly crystallised if its cations' strongest Bragg peak is over half a perfect crystal's. Glassy ones have 0.15 to 0.4 of it, and some lie between.", "The hybrid's gaps of these glasses can miss those of real films by about 2 eV either way. Silica's is 9.9 eV against a measured 8.9 (Afanas'ev and Stesmans, 2000).", "The quick quench leaves defects in some films, such as molecules of water, or silicon with under four anions."], "against_photoemission": "This very pair wasn't compared. In the check's ZrO₂ on monolayer WS₂, the barrier for holes is 0.57 eV below one group's measured value. Nitrogen moves the valence edge, and this design may miss by another amount.", "this_stack": {"electron_barrier_ev": 1.522, "hole_barrier_ev": 1.004, "r2scan_gap_at_one_k_point_ev": 1.648}, "mean_of_all_stacks": {"electron_barrier_ev": 1.713, "hole_barrier_ev": 0.813, "percent_with_a_gap": 100.0}, "partly_crystallised": false, "strongest_bragg_peak_of_the_cations": 0.173, "closest_pair_across_without_hydrogen": {"atoms": "S–Be", "angstrom": 2.66}, "hydrogens_on_no_anion": 0, "oxygens_with_two_or_more_hydrogens": 0, "quench_ps": 15.0, "structure_from_learned_potential": {"lattice_angstrom": [[10.97, 0.0, 0.0], [-5.485, 9.5, 0.0], [0.0, 0.0, 23.596]], "sites_fractional": [["W", 0.1549, 0.6855, 0.0688], ["S", 0.8227, 0.3517, 0.0022], ["S", 0.8213, 0.3528, 0.135], ["W", 0.3219, 0.0198, 0.0682], ["S", 0.9896, 0.6875, 0.0022], ["S", 0.988, 0.6851, 0.1349], ["W", 0.1562, 0.1862, 0.0692], ["S", 0.8205, 0.8517, 0.0044], ["S", 0.8216, 0.8521, 0.1356], ["W", 0.3222, 0.5196, 0.0683], ["S", 0.9899, 0.1851, 0.0038], ["S", 0.9892, 0.1863, 0.1356], ["W", 0.4887, 0.8526, 0.069], ["S", 0.1545, 0.5189, 0.0023], ["S", 0.1561, 0.5197, 0.135], ["W", 0.4892, 0.3553, 0.0665], ["S", 0.1551, 0.0193, 0.0031], ["S", 0.1561, 0.0198, 0.1354], ["W", 0.6545, 0.685, 0.0689], ["S", 0.3197, 0.3518, 0.0015], ["S", 0.3238, 0.3538, 0.1343], ["W", 0.8223, 0.0194, 0.0694], ["S", 0.4891, 0.6868, 0.0023], ["S", 0.4888, 0.6856, 0.1346], ["W", 0.6565, 0.1872, 0.068], ["S", 0.3222, 0.8525, 0.0024], ["S", 0.3223, 0.8542, 0.1352], ["W", 0.8227, 0.5186, 0.0679], ["S", 0.4888, 0.1858, 0.001], ["S", 0.4892, 0.1909, 0.131], ["W", 0.9888, 0.8522, 0.0692], ["S", 0.6578, 0.5215, 0.001], ["S", 0.6553, 0.5182, 0.134], ["W", 0.9883, 0.3525, 0.069], ["S", 0.6558, 0.0197, 0.0029], ["S", 0.655, 0.0202, 0.135], ["O", 0.0597, 0.1742, 0.6738], ["Zr", 0.4231, 0.5637, 0.4114], ["O", 0.1636, 0.0278, 0.3754], ["O", 0.276, 0.5567, 0.7466], ["Be", 0.3009, 0.7912, 0.5859], ["O", 0.5241, 0.3339, 0.6576], ["Be", 0.6252, 0.2774, 0.8294], ["N", 0.3398, 0.3254, 0.7431], ["Zr", 0.9834, 0.5001, 0.5849], ["Be", 0.5026, 0.5955, 0.6502], ["O", 0.3073, 0.5623, 0.3374], ["O", 0.8641, 0.8644, 0.3829], ["O", 0.6236, 0.5906, 0.6128], ["O", 0.5815, 0.2167, 0.3587], ["Be", 0.079, 0.682, 0.7853], ["Be", 0.5112, 0.839, 0.5074], ["Zr", 0.3888, 0.2494, 0.4032], ["N", 0.9758, 0.3686, 0.6543], ["Zr", 0.828, 0.1345, 0.5064], ["Be", 0.8415, 0.541, 0.8484], ["N", 0.6646, 0.4506, 0.8336], ["Be", 0.8185, 0.1162, 0.331], ["Zr", 0.1275, 0.371, 0.3529], ["Zr", 0.7803, 0.3753, 0.3424], ["O", 0.464, 0.9745, 0.6834], ["O", 0.0376, 0.628, 0.5148], ["O", 0.1454, 0.2266, 0.5744], ["O", 0.8987, 0.0011, 0.4875], ["Be", 0.0628, 0.7588, 0.4773], ["O", 0.7048, 0.148, 0.4478], ["Be", 0.1234, 0.9419, 0.6949], ["O", 0.9671, 0.9494, 0.9089], ["O", 0.7314, 0.5286, 0.3229], ["Zr", 0.5366, 0.0127, 0.397], ["Zr", 0.6197, 0.1083, 0.739], ["Zr", 0.0251, 0.9002, 0.8388], ["Be", 0.821, 0.2088, 0.6453], ["Be", 0.8795, 0.0043, 0.8819], ["O", 0.4158, 0.7417, 0.255], ["N", 0.3972, 0.5368, 0.5], ["N", 0.016, 0.282, 0.4569], ["O", 0.7882, 0.431, 0.429], ["O", 0.3198, 0.9374, 0.5813], ["O", 0.2219, 0.5919, 0.4485], ["Zr", 0.7174, 0.9128, 0.6186], ["Zr", 0.9943, 0.4747, 0.4534], ["O", 0.0411, 0.8024, 0.6672], ["O", 0.6466, 0.919, 0.5393], ["O", 0.8542, 0.9346, 0.819], ["O", 0.7725, 0.5644, 0.7242], ["Be", 0.3078, 0.7594, 0.4615], ["O", 0.7735, 0.313, 0.7742], ["Zr", 0.4795, 0.1239, 0.6221], ["O", 0.8483, 0.1235, 0.8944], ["O", 0.2109, 0.1576, 0.4708], ["O", 0.0334, 0.5331, 0.7622], ["O", 0.0498, 0.8823, 0.5063], ["O", 0.7439, 0.0654, 0.79], ["O", 0.355, 0.1831, 0.5755], ["Zr", 0.0152, 0.0576, 0.4147], ["O", 0.1412, 0.7798, 0.2858], ["Be", 0.4027, 0.6111, 0.2831], ["O", 0.5963, 0.911, 0.8743], ["Be", 0.2472, 0.5331, 0.6164], ["Be", 0.4613, 0.1432, 0.3099], ["O", 0.9711, 0.6952, 0.8256], ["Zr", 0.6337, 0.2762, 0.4906], ["O", 0.6215, 0.3998, 0.55], ["O", 0.5385, 0.8282, 0.7611], ["O", 0.7719, 0.0657, 0.6839], ["O", 0.1996, 0.3104, 0.2776], ["N", 0.8337, 0.523, 0.6245], ["O", 0.1712, 0.4839, 0.5559], ["O", 0.6673, 0.1935, 0.8705], ["Be", 0.2883, 0.5945, 0.5149], ["O", 0.6945, 0.2355, 0.6679], ["Be", 0.6862, 0.0757, 0.894], ["Be", 0.6384, 0.912, 0.8106], ["Be", 0.3604, 0.3466, 0.2842], ["Zr", 0.2935, 0.2672, 0.6451], ["N", 0.7615, 0.7075, 0.4885], ["N", 0.9048, 0.4603, 0.8838], ["O", 0.8681, 0.3525, 0.5247], ["Be", 0.3569, 0.4817, 0.7214], ["Be", 0.0187, 0.1806, 0.611], ["Zr", 0.9022, 0.0421, 0.7431], ["O", 0.8023, 0.2311, 0.3015], ["N", 0.3348, 0.471, 0.6461], ["Zr", 0.2007, 0.3318, 0.499], ["N", 0.5471, 0.4506, 0.433], ["O", 0.6908, 0.9731, 0.3547], ["Zr", 0.1607, 0.8498, 0.3652], ["Be", 0.721, 0.8483, 0.3639], ["Zr", 0.7726, 0.6379, 0.4119], ["O", 0.9893, 0.695, 0.4138], ["Zr", 0.2656, 0.0236, 0.5137], ["O", 0.1221, 0.4179, 0.8442], ["Zr", 0.297, 0.1323, 0.7693], ["O", 0.9725, 0.1522, 0.3482], ["O", 0.2217, 0.0457, 0.8451], ["N", 0.4998, 0.0924, 0.249], ["O", 0.9945, 0.4509, 0.3656], ["O", 0.774, 0.8388, 0.7018], ["Be", 0.6484, 0.4469, 0.6152], ["O", 0.2394, 0.6742, 0.6338], ["O", 0.225, 0.8, 0.7637], ["O", 0.2702, 0.0722, 0.6828], ["O", 0.5328, 0.7598, 0.6543], ["O", 0.8551, 0.8591, 0.5907], ["N", 0.5063, 0.197, 0.7749], ["Zr", 0.566, 0.4228, 0.7502], ["Be", 0.6042, 0.7569, 0.7188], ["N", 0.4424, 0.1258, 0.4572], ["O", 0.3573, 0.7546, 0.5314], ["Zr", 0.8426, 0.708, 0.6544], ["O", 0.6181, 0.6796, 0.3605], ["Zr", 0.3406, 0.864, 0.26], ["Be", 0.0408, 0.3007, 0.6972], ["O", 0.5336, 0.5891, 0.7228], ["O", 0.2321, 0.8462, 0.4538], ["O", 0.3874, 0.2371, 0.3134], ["Be", 0.1337, 0.4649, 0.779], ["O", 0.6082, 0.148, 0.5582], ["O", 0.4757, 0.8275, 0.4415], ["N", 0.3751, 0.9515, 0.341], ["O", 0.0092, 0.2734, 0.7616], ["N", 0.2682, 0.3554, 0.4037], ["Zr", 0.8906, 0.293, 0.841], ["Zr", 0.8671, 0.4437, 0.7078], ["O", 0.0617, 0.981, 0.7508], ["Zr", 0.3423, 0.7576, 0.7152], ["Be", 0.8927, 0.8595, 0.5203], ["O", 0.865, 0.1351, 0.5918], ["Be", 0.6155, 0.5691, 0.312], ["Zr", 0.5875, 0.5545, 0.5227], ["N", 0.4791, 0.5136, 0.2702], ["H", 0.5989, 0.1056, 0.2523], ["H", 0.5109, 0.5187, 0.2291], ["H", 0.1343, 0.2116, 0.2719], ["H", 0.5039, 0.1486, 0.2141], ["H", 0.5126, 0.8403, 0.8908], ["H", 0.0003, 0.5291, 0.9004], ["H", 0.6112, 0.4608, 0.8671], ["H", 0.1653, 0.4863, 0.8738]]}, "structure_after_r2scan": {"lattice_angstrom": [[10.97, 0.0, 0.0], [-5.485, 9.5, 0.0], [0.0, 0.0, 23.596]], "sites_fractional": [["W", 0.1454, 0.7152, 0.0688], ["S", 0.813, 0.3815, 0.0019], ["S", 0.8124, 0.3831, 0.1359], ["W", 0.3125, 0.05, 0.0688], ["S", 0.9802, 0.7169, 0.0018], ["S", 0.9786, 0.715, 0.1351], ["W", 0.1472, 0.2162, 0.0694], ["S", 0.8124, 0.8837, 0.0036], ["S", 0.8129, 0.8822, 0.1358], ["W", 0.313, 0.5498, 0.0686], ["S", 0.9815, 0.2172, 0.0035], ["S", 0.9806, 0.2167, 0.1362], ["W", 0.4801, 0.8817, 0.0689], ["S", 0.1451, 0.5487, 0.0022], ["S", 0.1465, 0.5495, 0.1356], ["W", 0.4799, 0.3844, 0.0672], ["S", 0.1467, 0.0499, 0.0025], ["S", 0.1464, 0.0492, 0.1361], ["W", 0.6465, 0.7164, 0.0684], ["S", 0.3114, 0.3825, 0.0016], ["S", 0.3147, 0.3841, 0.1349], ["W", 0.8141, 0.0502, 0.0695], ["S", 0.4795, 0.7159, 0.0016], ["S", 0.481, 0.7151, 0.1346], ["W", 0.647, 0.2173, 0.0687], ["S", 0.313, 0.8827, 0.0027], ["S", 0.3127, 0.8822, 0.1353], ["W", 0.8136, 0.5486, 0.068], ["S", 0.4794, 0.2157, 0.0015], ["S", 0.4797, 0.2203, 0.1332], ["W", 0.98, 0.8831, 0.0689], ["S", 0.6479, 0.5508, 0.0011], ["S", 0.6471, 0.5494, 0.1341], ["W", 0.979, 0.3828, 0.0694], ["S", 0.6473, 0.0498, 0.0027], ["S", 0.6468, 0.0497, 0.1352], ["O", 0.0619, 0.1663, 0.6733], ["Zr", 0.4259, 0.555, 0.4121], ["O", 0.1762, 0.0261, 0.3772], ["O", 0.2827, 0.55, 0.7477], ["Be", 0.3047, 0.7837, 0.5872], ["O", 0.5268, 0.3256, 0.6576], ["Be", 0.6365, 0.2737, 0.8277], ["N", 0.3457, 0.3192, 0.7449], ["Zr", 0.9823, 0.4879, 0.5848], ["Be", 0.5066, 0.5881, 0.6512], ["O", 0.3096, 0.5568, 0.3386], ["O", 0.8739, 0.8544, 0.3832], ["O", 0.6273, 0.5834, 0.6132], ["O", 0.5686, 0.206, 0.3574], ["Be", 0.0848, 0.6721, 0.7846], ["Be", 0.5125, 0.8336, 0.5081], ["Zr", 0.3887, 0.2387, 0.4033], ["N", 0.9786, 0.3601, 0.654], ["Zr", 0.827, 0.1263, 0.5057], ["Be", 0.8448, 0.5317, 0.8486], ["N", 0.6697, 0.445, 0.834], ["Be", 0.8227, 0.1035, 0.3333], ["Zr", 0.1283, 0.3655, 0.3547], ["Zr", 0.7791, 0.3649, 0.344], ["O", 0.4682, 0.9665, 0.6839], ["O", 0.0374, 0.6204, 0.516], ["O", 0.1494, 0.2196, 0.5746], ["O", 0.899, 0.9932, 0.4863], ["Be", 0.0653, 0.7512, 0.4784], ["O", 0.7057, 0.1413, 0.4462], ["Be", 0.1258, 0.9361, 0.6961], ["O", 0.9594, 0.9292, 0.9064], ["O", 0.7274, 0.5142, 0.3224], ["Zr", 0.5413, 0.0026, 0.3938], ["Zr", 0.6228, 0.0972, 0.7403], ["Zr", 0.0188, 0.8837, 0.8363], ["Be", 0.8232, 0.2, 0.645], ["Be", 0.872, 0.9861, 0.8813], ["O", 0.3891, 0.7206, 0.2493], ["N", 0.4003, 0.5319, 0.5006], ["N", 0.0184, 0.2762, 0.456], ["O", 0.7863, 0.4195, 0.429], ["O", 0.3222, 0.9297, 0.5825], ["O", 0.2237, 0.585, 0.4491], ["Zr", 0.7209, 0.9036, 0.6181], ["Zr", 0.9958, 0.4706, 0.4535], ["O", 0.0458, 0.7975, 0.6677], ["O", 0.6496, 0.911, 0.5393], ["O", 0.8329, 0.9114, 0.8176], ["O", 0.7764, 0.5552, 0.7239], ["Be", 0.3102, 0.7542, 0.4618], ["O", 0.7744, 0.3069, 0.7755], ["Zr", 0.4835, 0.1159, 0.6232], ["O", 0.852, 0.1123, 0.8938], ["O", 0.2129, 0.1515, 0.4723], ["O", 0.0378, 0.5227, 0.762], ["O", 0.0493, 0.8757, 0.5044], ["O", 0.7606, 0.0704, 0.7894], ["O", 0.3572, 0.1741, 0.5765], ["Zr", 0.0214, 0.0508, 0.4156], ["O", 0.1331, 0.7888, 0.2847], ["Be", 0.3966, 0.6058, 0.2823], ["O", 0.6061, 0.9068, 0.8733], ["Be", 0.2504, 0.5257, 0.6174], ["Be", 0.4763, 0.1763, 0.303], ["O", 0.9741, 0.6833, 0.824], ["Zr", 0.6318, 0.2657, 0.4911], ["O", 0.6228, 0.3907, 0.5507], ["O", 0.5561, 0.8311, 0.7612], ["O", 0.7751, 0.0568, 0.6831], ["O", 0.1973, 0.3121, 0.2769], ["N", 0.8353, 0.5139, 0.6246], ["O", 0.174, 0.4776, 0.5567], ["O", 0.6753, 0.1899, 0.8704], ["Be", 0.2903, 0.5883, 0.5153], ["O", 0.6976, 0.2261, 0.669], ["Be", 0.691, 0.0691, 0.8915], ["Be", 0.6713, 0.908, 0.8112], ["Be", 0.3585, 0.3532, 0.2828], ["Zr", 0.2958, 0.2578, 0.6451], ["N", 0.7613, 0.6983, 0.4883], ["N", 0.9139, 0.4554, 0.8839], ["O", 0.8683, 0.3438, 0.524], ["Be", 0.3625, 0.4746, 0.7227], ["Be", 0.0212, 0.1729, 0.6103], ["Zr", 0.9052, 0.0366, 0.7415], ["O", 0.792, 0.2118, 0.3065], ["N", 0.3385, 0.4625, 0.6471], ["Zr", 0.2019, 0.3262, 0.4993], ["N", 0.5488, 0.4418, 0.4341], ["O", 0.6972, 0.9596, 0.3561], ["Zr", 0.1573, 0.8392, 0.3668], ["Be", 0.7295, 0.8377, 0.365], ["Zr", 0.7741, 0.6272, 0.4126], ["O", 0.9899, 0.6798, 0.4155], ["Zr", 0.2659, 0.0146, 0.5146], ["O", 0.128, 0.4094, 0.8447], ["Zr", 0.3018, 0.1242, 0.7708], ["O", 0.9781, 0.1443, 0.3485], ["O", 0.2156, 0.0267, 0.8443], ["N", 0.4928, 0.0885, 0.2503], ["O", 0.9939, 0.4449, 0.3652], ["O", 0.78, 0.8314, 0.7004], ["Be", 0.6503, 0.4389, 0.6157], ["O", 0.2473, 0.668, 0.6354], ["O", 0.231, 0.7905, 0.764], ["O", 0.2734, 0.065, 0.6846], ["O", 0.5368, 0.7521, 0.6548], ["O", 0.8595, 0.8518, 0.5896], ["N", 0.5098, 0.1882, 0.7754], ["Zr", 0.5704, 0.4167, 0.751], ["Be", 0.6119, 0.7519, 0.719], ["N", 0.4413, 0.1157, 0.4573], ["O", 0.3592, 0.7475, 0.5322], ["Zr", 0.8478, 0.7003, 0.654], ["O", 0.6242, 0.671, 0.3616], ["Zr", 0.3303, 0.8551, 0.2623], ["Be", 0.0481, 0.2957, 0.6964], ["O", 0.539, 0.5833, 0.7234], ["O", 0.2308, 0.8374, 0.4564], ["O", 0.3881, 0.2457, 0.3114], ["Be", 0.139, 0.4546, 0.7789], ["O", 0.6115, 0.1386, 0.5584], ["O", 0.4784, 0.8256, 0.4429], ["N", 0.365, 0.9034, 0.3454], ["O", 0.018, 0.2708, 0.7608], ["N", 0.2708, 0.3488, 0.4044], ["Zr", 0.8978, 0.2856, 0.8406], ["Zr", 0.8698, 0.4334, 0.708], ["O", 0.0602, 0.9742, 0.7511], ["Zr", 0.3519, 0.7509, 0.7161], ["Be", 0.8934, 0.8525, 0.5194], ["O", 0.8679, 0.1276, 0.591], ["Be", 0.6174, 0.5633, 0.3115], ["Zr", 0.5878, 0.5449, 0.5237], ["N", 0.4818, 0.5173, 0.2697], ["H", 0.5913, 0.1003, 0.2536], ["H", 0.5135, 0.5246, 0.2286], ["H", 0.1346, 0.2127, 0.2707], ["H", 0.4905, 0.1281, 0.2116], ["H", 0.5056, 0.8501, 0.8766], ["H", 0.0163, 0.5296, 0.8911], ["H", 0.6131, 0.4466, 0.8681], ["H", 0.1773, 0.4762, 0.8742]]}, "definitions": "The barrier for holes is the channel's valence edge less the insulator's, and that for electrons is the insulator's conduction edge less the channel's. By our own rule, the glass's valence edge passes over one filled level for every 20 anions, which in oxides usually puts it 0.2 to 0.7 eV under the highest, and with nitrogen can put it further. Its conduction edge passes over up to as many empty levels that are spread over fewer than ten atoms.", "run_times": ["r²SCAN and HSE06 on the channel in our DFT code, 2 runs (3 to 12 atoms): 22 to 28 s each on 16 vCPUs (AMD EPYC, Intel Xeon).", "melt, quench and vibrations of the glass with PET-MAD, 6 runs (118 atoms): 1,727 to 2,788 s each on 4 vCPUs (AMD EPYC).", "r²SCAN relaxation of the glass in our DFT code, 6 runs (118 atoms): 115 to 285 s each on 16 vCPUs (AMD EPYC, Intel Xeon).", "levels of the glass in our DFT code, once with HSE06 and twice with dielectric-dependent PBE0, 6 runs (118 atoms): 166 to 316 s each on 16 vCPUs (AMD EPYC, Intel Xeon).", "melt and quench of the film with PET-MAD, 16 runs (144 atoms): 1,504 to 3,617 s each on 4 vCPUs (AMD EPYC, Intel Xeon).", "relaxation of the sheet on the film with PET-MAD and D3, 16 runs (180 atoms): 311 to 709 s each on 4 vCPUs (AMD EPYC, Intel Xeon).", "r²SCAN+rVV10 relaxation of the stack in our DFT code, 16 runs (180 atoms): 58 to 144 s each on 16 vCPUs (AMD EPYC, Intel Xeon)."]}